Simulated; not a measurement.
{"material": "NiP₃ on Si(001)", "family": "metallic compounds on silicon and germanium", "design": {"semiconductor": "Si", "face": "(001)", "contact": "NiP3"}, "name": "NiP₃ on Si(001)", "semiconductor": "Si", "semiconductor_face": "(001)", "contact": "NiP3", "contact_structure": "relaxed from COD 1526484", "contact_space_group": "Im-3", "spin": "none, so any magnetic order is left out", "terminating_element": null, "segregated_element": null, "method": "Periodic cells of alternating semiconductor and contact, each with two interfaces and its own orientation of the contact, which takes the strain. The learned potential PET-MAD chose each cell's endings and arrangement. Our DFT code then relaxed all but the semiconductor's middle in r²SCAN (PAW, 480 eV). A barrier joins r²SCAN's Fermi level to the bulk's HSE06 band edges through the electrostatic potential in that middle, with spin–orbit coupling in the valence edge. It and the interface energy are means of the cell's two interfaces. The interface energy is against the bulk semiconductor and the strained contact, whose strain energy is the learned potential's, at the chemical potentials given, which are in the middle of any range that is left free, and against the pure element for any added atoms. That with no reservoir has each cell at the potentials that favour it least, of those that the two crystals allow. A relaxation has settled once its forces are under 0.12 eV/Å and the next step promises under 0.03 eV, or once they are under 0.35 eV/Å and two steps have gained under 0.03 eV.", "check_against_measurements": {"summary": "This method failed its comparison with measurements on such contacts. Against published barriers of 12 compound contacts on Si and Ge, half of them sputtered nitrides and most with one reading, it was 0.30 eV off (root mean square). The difference between two contacts was 0.36 eV off, which is worse than the 0.26 eV of predicting none, and had the right sign in only 7 of 18 pairs that differ by 0.2 eV or more. Three of the nitrides, including the worst miss, had an amorphous layer at the interface, which the calculation lacks, but it fails without them too. SiGe and interface energies are unchecked. So these values are this method's, and aren't known to be a real contact's.", "properties": {}}, "notes": ["with one cell, the barrier is that of the arrangement found, and another search could give a different one", "every interface is clean and at 0 K; the search lets the outer 3 to 4 Å of each crystal mix, which for a reactive metal can take up most or all of the contact, as that may be only 11 Å thick", "the search is short and can miss the lowest arrangement, and the barriers have no image lowering or band bending", "the k-mesh is shifted to leave out the zone's centre, so states at a band's very edge aren't sampled; a negative barrier means that the Fermi level lies in the band, and its size is rough", "VASP supplied the band edges' small steps from the k-mesh to the true extrema, and the spin–orbit shift"], "electron_barrier_eV": 0.3, "hole_barrier_eV": 0.81, "hse06_band_gap_eV": 1.12, "interface_energy_J_per_m2": 0.48, "interface_energy_with_no_reservoir_J_per_m2": 0.69, "values_are": "means over the cells", "cells_without_a_result": 0, "barrier_standard_error_eV": 0.14, "barrier_standard_error_is": "from the 0.14 eV by which such a contact's cells usually scatter", "chemical_potentials_against_the_elements_eV": {"Si": 0.0, "Ni": -0.67, "P": -0.22}, "cells": [{"contact_face": "(100)", "contact_strains_percent": [-1.3, -1.3], "area_angstrom2": 59.2, "formula": "Ni16P41Si80", "electron_barrier_eV": 0.3, "hole_barrier_eV": 0.81, "interface_energy_J_per_m2": 0.48, "k_mesh": [4, 4, 1], "largest_force_eV_per_angstrom": 0.109, "relaxation_settled": true, "thickest_mixed_layer_angstrom": 1.1, "contact_atoms": 57, "contact_atoms_over_3.6_angstrom_from_the_semiconductors": 36, "structure_from_the_learned_potential": {"lattice_angstrom": [[7.693, 0.0, 0.0], [0.0, 7.693, 0.0], [-0.003, 3.689, 41.111]], "species": ["P", "P", "P", "P", "P", "P", "P", "P", "Ni", "Ni", "Ni", "Ni", "P", "P", "P", "P", "Si", "Si", "Si", "Si", "P", "Si", "Si", "Si", "Si", "Si", "Si", "Si", "Si", "Si", "Si", "Si", "Si", "Si", "Si", "Si", "Si", "Si", "Si", "Si", "Si", "Si", "Si", "Si", "Si", "Si", "Si", "Si", "Si", "Si", "Si", "Si", "Si", "Si", "Si", "Si", "Si", "Si", "Si", "Si", "Si", "Si", "Si", "Si", "Si", "Si", "Si", "Si", "Si", "Si", "Si", "Si", "Si", "Si", "Si", "Si", "Si", "Si", "Si", "Si", "Si", "Si", "Si", "Si", "Si", "Si", "Si", "Si", "Si", "Si", "Si", "Si", "Si", "Si", "Si", "Si", "Si", "Ni", "Ni", "Ni", "Ni", "P", "P", "P", "P", "P", "P", "P", "P", "P", "P", "P", "P", "Ni", "Ni", "Ni", "Ni", "P", "P", "P", "P", "P", "P", "P", "P", "P", "P", "P", "P", "Ni", "Ni", "Ni", "Ni", "P", "P", "P", "P"], "cartesian_positions_angstrom": [[6.877, 1.23, -17.541], [4.66, 1.229, -17.536], [6.887, 6.724, -17.484], [4.65, 6.723, -17.484], [4.649, 4.002, -16.376], [6.892, 4.001, -16.376], [1.924, 5.101, -16.3], [1.924, 2.842, -16.269], [3.912, 2.092, -15.652], [7.629, 2.089, -15.654], [0.015, 5.892, -15.554], [3.834, 5.894, -15.552], [3.013, 0.226, -15.046], [0.831, 0.222, -15.052], [5.772, 1.988, -14.307], [5.772, 5.884, -14.259], [1.928, 5.384, -13.983], [5.775, 3.902, -12.961], [1.934, 7.48, -12.946], [5.774, 0.089, -12.913], [1.93, 3.434, -12.868], [0.047, 3.848, -11.589], [3.812, 3.845, -11.588], [7.701, 0.038, -11.567], [3.851, 0.034, -11.561], [0.023, 5.783, -10.23], [3.832, 5.779, -10.227], [0.009, 1.946, -10.195], [3.846, 1.944, -10.193], [5.773, 5.759, -8.874], [1.926, 5.783, -8.843], [5.774, 1.922, -8.842], [1.927, 1.939, -8.831], [5.772, 7.682, -7.496], [5.773, 3.849, -7.487], [1.925, 7.702, -7.48], [1.925, 3.861, -7.478], [3.85, 3.849, -6.122], [3.852, -0.002, -6.125], [0.0, 3.849, -6.121], [-0.002, -0.002, -6.124], [3.846, 5.77, -4.76], [3.846, 1.923, -4.76], [0.0, 5.77, -4.76], [0.0, 1.923, -4.76], [5.77, 1.923, -3.4], [5.77, 5.77, -3.4], [1.923, 1.923, -3.4], [1.923, 5.77, -3.4], [5.77, 3.846, -2.04], [5.77, 7.693, -2.04], [1.923, 3.846, -2.04], [1.923, 7.693, -2.04], [0.0, 0.0, -0.68], [0.0, 3.846, -0.68], [3.846, 0.0, -0.68], [3.846, 3.846, -0.68], [0.0, 1.923, 0.68], [0.0, 5.77, 0.68], [3.846, 1.923, 0.68], [3.846, 5.77, 0.68], [1.923, 5.77, 2.04], [1.923, 1.923, 2.04], [5.77, 5.77, 2.04], [5.77, 1.923, 2.04], [1.923, 7.693, 3.4], [1.923, 3.846, 3.4], [5.77, 7.693, 3.4], [5.77, 3.846, 3.4], [3.846, 3.846, 4.76], [3.846, 0.0, 4.76], [0.0, 3.846, 4.76], [0.0, 0.0, 4.76], [3.845, 5.775, 6.123], [3.844, 1.917, 6.123], [7.691, 5.775, 6.123], [7.691, 1.917, 6.123], [5.767, 1.912, 7.484], [5.767, 5.772, 7.485], [1.921, 1.912, 7.486], [1.921, 5.771, 7.487], [5.768, 3.841, 8.824], [1.921, 3.84, 8.827], [5.765, 7.688, 8.867], [1.918, 7.688, 8.87], [3.847, 3.838, 10.183], [7.688, 3.837, 10.183], [3.842, 7.684, 10.247], [7.686, 7.684, 10.246], [7.654, 5.74, 11.573], [3.87, 5.741, 11.574], [7.654, 1.933, 11.575], [3.869, 1.933, 11.576], [1.916, 5.006, 12.797], [1.916, 2.675, 12.799], [5.764, 2.661, 12.904], [5.763, 5.019, 12.902], [-0.004, 5.832, 13.886], [3.835, 1.853, 13.889], [3.836, 5.829, 13.887], [-0.002, 1.851, 13.889], [6.849, 7.688, 14.628], [4.671, 7.686, 14.628], [1.916, 6.552, 14.644], [1.918, 1.134, 14.648], [6.892, 2.741, 15.72], [4.63, 4.942, 15.722], [4.63, 2.74, 15.724], [6.895, 4.943, 15.722], [1.916, 6.552, 16.88], [1.917, 1.126, 16.885], [6.864, 7.688, 16.891], [4.662, 7.688, 16.892], [3.844, 1.919, 17.726], [-0.006, 1.919, 17.725], [3.845, 5.76, 17.724], [7.685, 5.761, 17.724], [0.815, 3.838, 18.536], [3.019, 3.839, 18.539], [5.765, 2.715, 18.57], [5.765, 4.962, 18.568], [3.036, 6.588, 19.684], [0.797, 6.586, 19.683], [3.037, 1.091, 19.69], [0.797, 1.089, 19.689], [5.764, 2.714, 20.789], [5.764, 4.965, 20.787], [0.817, 3.836, 20.804], [3.019, 3.837, 20.806], [7.693, 5.762, 21.626], [3.841, 5.76, 21.628], [7.692, 1.906, 21.635], [3.84, 1.908, 21.637], [4.66, 7.683, 22.47], [6.87, 7.683, 22.47], [1.92, 6.559, 22.572], [1.919, 1.108, 22.502]]}, "structure_relaxed_in_r2scan": {"lattice_angstrom": [[7.693, 0.0, 0.0], [0.0, 7.693, 0.0], [-0.005, 3.706, 41.099]], "species": ["P", "P", "P", "P", "P", "P", "P", "P", "Ni", "Ni", "Ni", "Ni", "P", "P", "P", "P", "Si", "Si", "Si", "Si", "P", "Si", "Si", "Si", "Si", "Si", "Si", "Si", "Si", "Si", "Si", "Si", "Si", "Si", "Si", "Si", "Si", "Si", "Si", "Si", "Si", "Si", "Si", "Si", "Si", "Si", "Si", "Si", "Si", "Si", "Si", "Si", "Si", "Si", "Si", "Si", "Si", "Si", "Si", "Si", "Si", "Si", "Si", "Si", "Si", "Si", "Si", "Si", "Si", "Si", "Si", "Si", "Si", "Si", "Si", "Si", "Si", "Si", "Si", "Si", "Si", "Si", "Si", "Si", "Si", "Si", "Si", "Si", "Si", "Si", "Si", "Si", "Si", "Si", "Si", "Si", "Si", "Ni", "Ni", "Ni", "Ni", "P", "P", "P", "P", "P", "P", "P", "P", "P", "P", "P", "P", "Ni", "Ni", "Ni", "Ni", "P", "P", "P", "P", "P", "P", "P", "P", "P", "P", "P", "P", "Ni", "Ni", "Ni", "Ni", "P", "P", "P", "P"], "cartesian_positions_angstrom": [[6.877, 1.216, -17.547], [4.663, 1.216, -17.548], [6.877, 6.704, -17.491], [4.662, 6.705, -17.492], [4.657, 3.981, -16.425], [6.883, 3.981, -16.425], [1.923, 5.095, -16.352], [1.924, 2.85, -16.307], [3.909, 2.082, -15.683], [7.632, 2.082, -15.682], [0.028, 5.882, -15.579], [3.82, 5.882, -15.58], [3.037, 0.229, -15.044], [0.815, 0.23, -15.04], [5.77, 1.972, -14.328], [5.77, 5.875, -14.272], [1.923, 5.42, -14.014], [5.771, 3.888, -12.974], [1.918, 7.503, -12.949], [5.769, 0.077, -12.923], [1.924, 3.469, -12.89], [0.045, 3.855, -11.595], [3.803, 3.855, -11.596], [7.692, 0.029, -11.564], [3.842, 0.03, -11.57], [0.009, 5.781, -10.224], [3.837, 5.783, -10.226], [-0.0, 1.947, -10.206], [3.846, 1.946, -10.208], [5.769, 5.749, -8.868], [1.924, 5.785, -8.85], [5.769, 1.924, -8.846], [1.923, 1.94, -8.843], [5.77, 7.68, -7.5], [5.77, 3.844, -7.481], [1.924, 7.704, -7.485], [1.924, 3.862, -7.485], [3.845, 3.848, -6.121], [3.85, -0.0, -6.127], [0.001, 3.848, -6.121], [-0.003, -0.0, -6.127], [3.846, 5.77, -4.76], [3.846, 1.923, -4.76], [0.0, 5.77, -4.76], [0.0, 1.923, -4.76], [5.77, 1.923, -3.4], [5.77, 5.77, -3.4], [1.923, 1.923, -3.4], [1.923, 5.77, -3.4], [5.77, 3.846, -2.04], [5.77, 7.693, -2.04], [1.923, 3.846, -2.04], [1.923, 7.693, -2.04], [0.0, 0.0, -0.68], [0.0, 3.846, -0.68], [3.846, 0.0, -0.68], [3.846, 3.846, -0.68], [0.0, 1.923, 0.68], [0.0, 5.77, 0.68], [3.846, 1.923, 0.68], [3.846, 5.77, 0.68], [1.923, 5.77, 2.04], [1.923, 1.923, 2.04], [5.77, 5.77, 2.04], [5.77, 1.923, 2.04], [1.923, 7.693, 3.4], [1.923, 3.846, 3.4], [5.77, 7.693, 3.4], [5.77, 3.846, 3.4], [3.846, 3.846, 4.76], [3.846, 0.0, 4.76], [0.0, 3.846, 4.76], [0.0, 0.0, 4.76], [3.844, 5.774, 6.127], [3.844, 1.918, 6.127], [7.692, 5.774, 6.127], [7.692, 1.918, 6.127], [5.768, 1.913, 7.493], [5.768, 5.775, 7.493], [1.921, 1.916, 7.496], [1.921, 5.772, 7.496], [5.768, 3.844, 8.839], [1.921, 3.844, 8.847], [5.767, 7.69, 8.878], [1.921, 7.69, 8.878], [3.851, 3.842, 10.2], [7.684, 3.842, 10.2], [3.841, 7.689, 10.253], [7.692, 7.689, 10.253], [7.661, 5.753, 11.584], [3.869, 5.753, 11.584], [7.662, 1.932, 11.585], [3.868, 1.932, 11.585], [1.919, 5.008, 12.806], [1.919, 2.678, 12.807], [5.765, 2.675, 12.896], [5.765, 5.012, 12.893], [0.004, 5.82, 13.896], [3.832, 1.864, 13.895], [3.833, 5.82, 13.896], [0.005, 1.864, 13.895], [6.857, 7.689, 14.624], [4.672, 7.688, 14.624], [1.918, 6.55, 14.644], [1.918, 1.131, 14.646], [6.89, 2.749, 15.728], [4.64, 4.934, 15.732], [4.639, 2.75, 15.728], [6.889, 4.934, 15.732], [1.918, 6.531, 16.874], [1.918, 1.147, 16.877], [6.876, 7.691, 16.889], [4.655, 7.691, 16.89], [3.846, 1.914, 17.716], [-0.009, 1.914, 17.715], [3.848, 5.772, 17.718], [7.682, 5.772, 17.717], [0.81, 3.842, 18.55], [3.027, 3.842, 18.549], [5.765, 2.72, 18.569], [5.765, 4.965, 18.576], [3.038, 6.569, 19.668], [0.799, 6.569, 19.668], [3.04, 1.118, 19.673], [0.796, 1.117, 19.673], [5.765, 2.704, 20.778], [5.766, 4.95, 20.798], [0.812, 3.835, 20.77], [3.025, 3.835, 20.77], [7.694, 5.755, 21.619], [3.837, 5.756, 21.618], [7.688, 1.907, 21.64], [3.841, 1.907, 21.64], [4.661, 7.68, 22.436], [6.87, 7.68, 22.436], [1.919, 6.547, 22.534], [1.919, 1.121, 22.452]]}}], "notes_on_the_results": {"notes": ["the search could add or remove atoms at the chemical potentials given, as if from a reservoir, and the interface energy includes what that gained; had the two crystals been their only source, with pure elements left over, the same cells would give 0.69 J/m², or less if those elements reacted in turn"]}, "run_times": ["structure search with the learned potential PET-MAD, 2 runs (137 to 199 atoms): 705 to 1,111 s each on 16 vCPUs (AMD EPYC).", "r²SCAN relaxation in our DFT code (137 atoms): 59 s on 16 vCPUs (AMD EPYC).", "r²SCAN single point in our DFT code (137 atoms): 938 s on 16 vCPUs (Intel Xeon)."]}